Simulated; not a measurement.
{"material": "amorphous Ga₀.₉Al₀.₁O₁.₅ on Si", "family": "amorphous insulators on silicon, germanium and other cubic channels", "design": {"channel": "Si", "host": "Ga", "guest": "Al", "share": 0.1, "nitrogen": 0}, "what": "one cell of amorphous Ga₀.₉Al₀.₁O₁.₅", "formula": "Al5Ga45O75", "method": "Quenched from the melt with the learned potential PET-MAD, which also gave the vibrations, and relaxed with its cell in r²SCAN (our DFT code). The gap with vibrations is from one snapshot, so its difference from the gap at rest is noisy. A gap is at Γ. It passes over one filled level for every 20 anions, and up to as many empty ones that are spread over fewer than ten atoms. The optical permittivity is from r²SCAN in VASP.", "check_against_measurements": {"summary": "This method failed its check, against internal photoemission from one group on 12 channels and photoemission from seven groups on silicon. Between channels, a change in the insulator's conduction edge over the channel's valence edge was 0.68 eV off (root mean square), where 0.5 was allowed and predicting no change gives 0.70. A change of insulator was 0.69 eV off for electrons, against 0.64, and 0.87 for holes, against 0.92. Without silica, both were about twice as far off as predicting no change. Against internal photoemission, the conduction edges of insulators other than silica lay 0.5 eV too low on silicon, on average, and 0.5 eV too high on germanium. Barriers for holes were 0.7 eV too high on average, and Al₂O₃'s and HfO₂'s on silicon 0.9 to 2.3 eV too high. Nine of the alloy channels weren't compared, SiGe among them. The channel's gap, which the barrier for electrons subtracts, is unchecked, as are the density, the permittivity and the bonds.", "properties": {}}, "caveats": ["By our own rule, a cell is partly crystallised if its cations' strongest Bragg peak is over half a perfect crystal's. Glassy ones have 0.15 to 0.4 of it, and some lie between.", "The hybrid's gaps of these glasses can miss those of real films by about 2 eV either way. Silica's is 9.9 eV against a measured 8.9 (Afanas'ev and Stesmans, 2000)."], "quench_ps": 14.7, "partly_crystallised": false, "density_g_cm3": 4.84, "optical_permittivity_zz": 3.353, "gap_ev": {"r2scan": 2.713, "hse06": 3.86, "dielectric_dependent_pbe0": 5.082, "dielectric_dependent_pbe0_with_vibrations": 4.855}, "cations": {"Al": {"anions_around": 4.4, "median_bond_angstrom": 1.784}, "Ga": {"anions_around": 4.444, "median_bond_angstrom": 1.891}}, "largest_force_left_ev_angstrom": 0.049, "structure_from_learned_potential": {"lattice_angstrom": [[11.541, 0.0, 0.0], [0.0, 11.541, 0.0], [0.0, 0.0, 11.541]], "sites_fractional": [["O", 0.7771, 0.3431, 0.1465], ["O", 0.1677, 0.1217, 0.4076], ["O", 0.421, 0.043, 0.5819], ["O", 0.1397, 0.613, 0.758], ["Ga", 0.9153, 0.3581, 0.7568], ["O", 0.5745, 0.448, 0.1028], ["Ga", 0.0323, 0.1294, 0.6746], ["O", 0.9785, 0.7143, 0.6466], ["Al", 0.7162, 0.8701, 0.1501], ["O", 0.5294, 0.3197, 0.6204], ["O", 0.4168, 0.8521, 0.0829], ["O", 0.5, 0.1203, 0.775], ["Ga", 0.5362, 0.5905, 0.8431], ["O", 0.2801, 0.2109, 0.8367], ["Ga", 0.7979, 0.2773, 0.0033], ["O", 0.2057, 0.4119, 0.8634], ["Ga", 0.0162, 0.7127, 0.8116], ["Al", 0.1653, 0.9891, 0.3337], ["Ga", 0.0968, 0.9685, 0.8801], ["Ga", 0.7066, 0.494, 0.4026], ["Ga", 0.5986, 0.6711, 0.5424], ["Ga", 0.0243, 0.1759, 0.133], ["Ga", 0.1177, 0.643, 0.1023], ["Ga", 0.721, 0.5022, 0.134], ["O", 0.8931, 0.3445, 0.9076], ["Ga", 0.2616, 0.0776, 0.5463], ["Ga", 0.2514, 0.8034, 0.7472], ["O", 0.6118, 0.9819, 0.1939], ["Al", 0.2586, 0.3639, 0.4871], ["O", 0.9903, 0.9235, 0.9986], ["O", 0.1614, 0.0436, 0.6641], ["Ga", 0.5352, 0.295, 0.0779], ["O", 0.8491, 0.7228, 0.8361], ["O", 0.3664, 0.9188, 0.7785], ["Ga", 0.2579, 0.3049, 0.9678], ["O", 0.6438, 0.2334, 0.9688], ["Ga", 0.2501, 0.5673, 0.8764], ["Ga", 0.6202, 0.1064, 0.8731], ["O", 0.4959, 0.8061, 0.5589], ["O", 0.8737, 0.7446, 0.4024], ["O", 0.4729, 0.6147, 0.9871], ["O", 0.9519, 0.1694, 0.5324], ["Ga", 0.6771, 0.8708, 0.8677], ["Ga", 0.5346, 0.7039, 0.2722], ["O", 0.0256, 0.6636, 0.9689], ["O", 0.1695, 0.221, 0.0737], ["O", 0.4278, 0.5827, 0.2372], ["O", 0.9191, 0.5113, 0.7122], ["O", 0.6932, 0.5218, 0.5595], ["O", 0.2475, 0.5597, 0.0463], ["O", 0.4013, 0.7867, 0.3257], ["Ga", 0.3538, 0.8111, 0.4794], ["Ga", 0.8843, 0.0295, 0.9432], ["O", 0.2696, 0.2416, 0.5833], ["O", 0.9897, 0.0733, 0.8223], ["O", 0.7657, 0.8474, 0.004], ["O", 0.2534, 0.93, 0.4542], ["O", 0.398, 0.1097, 0.0287], ["O", 0.0223, 0.5636, 0.4733], ["Ga", 0.724, 0.9644, 0.5775], ["O", 0.3937, 0.5536, 0.7744], ["Ga", 0.8188, 0.276, 0.2824], ["Ga", 0.3092, 0.832, 0.2006], ["Ga", 0.8637, 0.7023, 0.0048], ["O", 0.0534, 0.2871, 0.7098], ["Ga", 0.8672, 0.9109, 0.3755], ["O", 0.5399, 0.1492, 0.4261], ["O", 0.572, 0.4226, 0.3532], ["Al", 0.8753, 0.7646, 0.5537], ["O", 0.8753, 0.9195, 0.5486], ["O", 0.104, 0.8455, 0.7856], ["O", 0.2322, 0.0017, 0.9475], ["O", 0.0308, 0.9118, 0.3347], ["O", 0.2312, 0.4506, 0.6198], ["O", 0.8876, 0.1482, 0.0525], ["O", 0.3875, 0.3586, 0.0439], ["Ga", 0.7964, 0.2233, 0.5244], ["O", 0.7978, 0.5375, 0.2742], ["Ga", 0.5059, 0.2767, 0.3421], ["Ga", 0.0478, 0.223, 0.4121], ["Ga", 0.0027, 0.8884, 0.1669], ["Ga", 0.7917, 0.6119, 0.7314], ["O", 0.7991, 0.3525, 0.4221], ["O", 0.5581, 0.7553, 0.845], ["O", 0.778, 0.573, 0.0118], ["Ga", 0.3589, 0.0719, 0.8566], ["Ga", 0.0501, 0.5691, 0.6259], ["O", 0.2903, 0.7301, 0.8848], ["Ga", 0.9189, 0.6436, 0.2878], ["O", 0.7766, 0.1416, 0.3557], ["O", 0.3693, 0.3443, 0.383], ["Ga", 0.2432, 0.0707, 0.0937], ["O", 0.0619, 0.5686, 0.2434], ["O", 0.6398, 0.919, 0.7072], ["O", 0.7582, 0.0294, 0.8528], ["Ga", 0.3346, 0.5747, 0.6247], ["Ga", 0.4115, 0.5142, 0.0934], ["O", 0.9773, 0.2455, 0.2677], ["Ga", 0.2159, 0.3161, 0.7244], ["O", 0.123, 0.3604, 0.4139], ["O", 0.692, 0.1198, 0.5946], ["Ga", 0.5288, 0.1648, 0.5984], ["O", 0.6391, 0.7439, 0.1681], ["O", 0.2914, 0.9903, 0.229], ["Ga", 0.6538, 0.4026, 0.6575], ["O", 0.565, 0.9701, 0.9466], ["Ga", 0.4241, 0.5029, 0.3799], ["O", 0.541, 0.2059, 0.2054], ["O", 0.7397, 0.7224, 0.6192], ["O", 0.6951, 0.9318, 0.4197], ["Ga", 0.4308, 0.7682, 0.9493], ["O", 0.6265, 0.6517, 0.3891], ["O", 0.8403, 0.9315, 0.2169], ["Ga", 0.4951, 0.9985, 0.0888], ["Al", 0.1202, 0.5107, 0.3741], ["O", 0.7879, 0.3113, 0.6679], ["O", 0.2805, 0.7298, 0.6056], ["O", 0.2643, 0.5309, 0.4162], ["Ga", 0.6396, 0.0595, 0.336], ["O", 0.4594, 0.5741, 0.5268], ["O", 0.1636, 0.7886, 0.1588], ["O", 0.6615, 0.5189, 0.7791], ["O", 0.9317, 0.7359, 0.1557], ["O", 0.0928, 0.0376, 0.1724], ["Ga", 0.4849, 0.9229, 0.6715]]}, "structure_after_r2scan": {"lattice_angstrom": [[11.194, 0.083, -0.165], [0.083, 12.046, 0.037], [-0.165, 0.037, 11.381]], "sites_fractional": [["O", 0.7963, 0.3467, 0.1401], ["O", 0.1699, 0.1212, 0.4036], ["O", 0.4275, 0.0427, 0.5709], ["O", 0.1433, 0.6147, 0.7588], ["Ga", 0.9183, 0.3616, 0.7584], ["O", 0.5754, 0.4295, 0.1018], ["Ga", 0.0453, 0.1383, 0.6873], ["O", 0.9764, 0.7083, 0.6439], ["Al", 0.7124, 0.8751, 0.1475], ["O", 0.5353, 0.3167, 0.6092], ["O", 0.4078, 0.8533, 0.079], ["O", 0.4865, 0.1217, 0.7653], ["Ga", 0.5498, 0.5918, 0.8538], ["O", 0.2854, 0.2197, 0.8398], ["Ga", 0.7894, 0.2741, 0.9987], ["O", 0.2127, 0.4164, 0.8656], ["Ga", 0.0139, 0.7108, 0.8125], ["Al", 0.164, 0.9923, 0.3292], ["Ga", 0.1023, 0.9565, 0.889], ["Ga", 0.7221, 0.4936, 0.4058], ["Ga", 0.5949, 0.6741, 0.5383], ["Ga", 0.0204, 0.1745, 0.1352], ["Ga", 0.1202, 0.6422, 0.1019], ["Ga", 0.7242, 0.4902, 0.129], ["O", 0.8812, 0.3501, 0.9075], ["Ga", 0.2683, 0.0826, 0.5376], ["Ga", 0.2508, 0.7924, 0.7442], ["O", 0.6129, 0.9906, 0.188], ["Al", 0.2647, 0.3646, 0.4856], ["O", 0.9873, 0.9251, 0.9992], ["O", 0.1908, 0.0627, 0.6816], ["Ga", 0.5244, 0.2761, 0.091], ["O", 0.8441, 0.7122, 0.8315], ["O", 0.3565, 0.9131, 0.7573], ["Ga", 0.2526, 0.3062, 0.9717], ["O", 0.6315, 0.2258, 0.9724], ["Ga", 0.2566, 0.5666, 0.8789], ["Ga", 0.603, 0.1044, 0.8773], ["O", 0.4889, 0.8023, 0.5494], ["O", 0.8733, 0.7512, 0.3997], ["O", 0.481, 0.611, 0.9968], ["O", 0.9651, 0.1707, 0.5406], ["Ga", 0.666, 0.8758, 0.865], ["Ga", 0.5307, 0.7015, 0.2708], ["O", 0.0199, 0.6625, 0.9712], ["O", 0.163, 0.2201, 0.07], ["O", 0.4328, 0.5784, 0.2375], ["O", 0.9261, 0.5082, 0.714], ["O", 0.7123, 0.5215, 0.5638], ["O", 0.2514, 0.5613, 0.0479], ["O", 0.3852, 0.773, 0.3238], ["Ga", 0.3379, 0.8058, 0.4751], ["Ga", 0.8842, 0.0347, 0.9382], ["O", 0.2715, 0.2439, 0.5799], ["O", 0.9963, 0.0646, 0.8205], ["O", 0.758, 0.8445, 0.9998], ["O", 0.2471, 0.9318, 0.4594], ["O", 0.4101, 0.1278, 0.0782], ["O", 0.0159, 0.5587, 0.4698], ["Ga", 0.727, 0.9714, 0.5775], ["O", 0.3995, 0.556, 0.7799], ["Ga", 0.8025, 0.2677, 0.2784], ["Ga", 0.3011, 0.8343, 0.197], ["Ga", 0.8496, 0.7, 0.0016], ["O", 0.0595, 0.2875, 0.7228], ["Ga", 0.867, 0.9126, 0.3748], ["O", 0.5414, 0.1541, 0.4301], ["O", 0.5792, 0.4306, 0.3635], ["Al", 0.8696, 0.767, 0.5527], ["O", 0.878, 0.9145, 0.5518], ["O", 0.1017, 0.8419, 0.7879], ["O", 0.2425, 0.0147, 0.9429], ["O", 0.0335, 0.9097, 0.3313], ["O", 0.2381, 0.4477, 0.6203], ["O", 0.8833, 0.1489, 0.0454], ["O", 0.3773, 0.3536, 0.0656], ["Ga", 0.8014, 0.2201, 0.5263], ["O", 0.8016, 0.5376, 0.2721], ["Ga", 0.5252, 0.2883, 0.3613], ["Ga", 0.0504, 0.2264, 0.4124], ["Ga", 0.9984, 0.8823, 0.1648], ["Ga", 0.7915, 0.6048, 0.7201], ["O", 0.7983, 0.3452, 0.4193], ["O", 0.5589, 0.7523, 0.8492], ["O", 0.7526, 0.5823, 0.012], ["Ga", 0.3229, 0.0715, 0.8028], ["Ga", 0.0494, 0.5692, 0.6247], ["O", 0.2924, 0.7273, 0.887], ["Ga", 0.9145, 0.6491, 0.2868], ["O", 0.7853, 0.1389, 0.3664], ["O", 0.3761, 0.3483, 0.3798], ["Ga", 0.2485, 0.0808, 0.0971], ["O", 0.0621, 0.5755, 0.2414], ["O", 0.6377, 0.9164, 0.7014], ["O", 0.7467, 0.0308, 0.8561], ["Ga", 0.3363, 0.5728, 0.6269], ["Ga", 0.4197, 0.5044, 0.0962], ["O", 0.9715, 0.2394, 0.2687], ["Ga", 0.2249, 0.3235, 0.726], ["O", 0.1228, 0.3609, 0.4097], ["O", 0.7013, 0.1194, 0.6047], ["Ga", 0.5334, 0.1641, 0.6025], ["O", 0.6238, 0.7627, 0.1686], ["O", 0.2943, 0.9838, 0.2309], ["Ga", 0.6556, 0.4048, 0.6525], ["O", 0.5468, 0.9709, 0.9394], ["Ga", 0.4276, 0.504, 0.3814], ["O", 0.5993, 0.2261, 0.2295], ["O", 0.734, 0.7217, 0.6163], ["O", 0.6934, 0.9433, 0.4177], ["Ga", 0.4363, 0.7585, 0.9587], ["O", 0.63, 0.6493, 0.3874], ["O", 0.8399, 0.9357, 0.2131], ["Ga", 0.4849, 0.9918, 0.0863], ["Al", 0.1162, 0.5067, 0.3715], ["O", 0.7916, 0.3117, 0.665], ["O", 0.2731, 0.7202, 0.6002], ["O", 0.2646, 0.5258, 0.4182], ["Ga", 0.6397, 0.0707, 0.3298], ["O", 0.4666, 0.5708, 0.5334], ["O", 0.1536, 0.7887, 0.1504], ["O", 0.6634, 0.5157, 0.7764], ["O", 0.9147, 0.7398, 0.1549], ["O", 0.0953, 0.0417, 0.1719], ["Ga", 0.4801, 0.9175, 0.6556]]}, "run_times": ["r²SCAN and HSE06 on the channel's crystal in our DFT code (8 atoms): 26 s on 16 vCPUs (Intel Xeon).", "melt, quench and vibrations of the glass with PET-MAD, 6 runs (125 atoms): 2,692 to 2,818 s each on 4 vCPUs (AMD EPYC).", "r²SCAN relaxation of the glass in our DFT code, 6 runs (125 atoms): 127 to 565 s each on 16 vCPUs (AMD EPYC, Intel Xeon).", "levels of the glass in our DFT code, once with HSE06 and twice with dielectric-dependent PBE0, 6 runs (125 atoms): 370 to 1,237 s each on 16 vCPUs (AMD EPYC, Intel Xeon).", "melt and quench of the insulator on the channel with PET-MAD, 10 runs (239 atoms): 941 to 1,585 s each on 16 vCPUs (AMD EPYC).", "r²SCAN relaxation of the stack in our DFT code, 10 runs (239 atoms): 124 to 286 s each on 16 vCPUs (AMD EPYC, Intel Xeon)."]}